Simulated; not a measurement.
{"formula": "V11Rh", "space_group": "Immm", "property": "relaxed structure and formation energy", "method": {"name": "r²SCAN", "program": "dft", "known_error": "On alloys and other crystals with few anions or none in our tests, it missed measured formation enthalpies by 0.05 eV per atom and volumes by 1.5% on average. Its competing phases and elements may have used any of our builds. Put on one zero, their energies agreed within 0.13 meV per atom in nine of ten, but about one magnetic run in fifty ended in another state."}, "notes": ["A learned potential took the relaxation's first steps, and DFT finished it. No distortion of lower symmetry was looked for, except any that an order of spins or orbitals brings, so the crystal may be unstable against one.", "The hull is built from a list of measured and predicted phases of these elements, in the same method. Most of those were relaxed by a learned potential and then loosely by DFT, which in a few left the potential's cell as it was.", "In our tests the cohesive energies of 22 transition metals missed by 0.4 eV per atom on average, and a compound carries its elements' errors in proportion.", "The states at the Fermi level are averaged over about 0.1 eV.", "A label such as V1 counts that element's sites, in the structure's order.", "The formation energy is relative to bcc V and fcc Rh.", "Our list of phases has no other structure of this formula, so none was compared."], "values": {"formation_energy_eV_per_atom": -0.146, "energy_above_hull_meV_per_atom": 0, "cohesive_energy_eV_per_atom": 4.88, "band_gap_eV": 0.0, "states_at_fermi_level_per_eV_per_atom": 1.13, "unenhanced_sommerfeld_coefficient_mJ_per_K2_per_mol_of_atoms": 2.67, "density_g_per_cm3": 6.95, "volume_Å3_per_atom": 13.2, "magnetic_order": "none", "dimensions_of_bonding": 3, "is_polar": false, "nearest_neighbours_Å": {"V–V": 2.51, "V–Rh": 2.59}, "neighbours": {"V1": "12 V (4 at 2.57, 4 at 2.58 and 4 at 2.96 Å) and 2 Rh at 2.99 Å", "V2": "12 V (6 at 2.53 to 2.60 and 6 at 2.93 to 3.04 Å) and 2 Rh at 2.61 Å", "V3": "12 V (8 at 2.51 to 2.60 and 4 at 2.97 to 2.99 Å) and 2 Rh at 2.99 Å", "V4": "14 V (8 at 2.53 to 2.58 and 6 at 2.96 to 2.99 Å)", "V5": "13 V (7 at 2.51 to 2.60 and 6 at 2.94 to 3.02 Å) and 1 Rh at 2.59 Å", "Rh": "14 V (4 at 2.59, 4 at 2.61 and 6 at 2.99 Å)"}, "lowest_mixture_of_other_formulas": [{"formula": "V15Rh", "space_group": "Pm-3m", "share_of_atoms": 0.667, "formation_energy_eV_per_atom": -0.111, "structure_is_by_analogy": true}, {"formula": "V7Rh", "space_group": "I4/mmm", "share_of_atoms": 0.333, "formation_energy_eV_per_atom": -0.214, "structure_is_from": "Alexandria"}], "energy_above_that_mixture_meV_per_atom": -1}, "structure": {"cell": {"a": 4.242, "b": 5.972, "c": 12.506}, "sites": [["V", "2a", 0, 0, 0], ["V", "4h", 0, 0.2549, 0.5], ["V", "4i", 0, 0, 0.3312], ["V", "4j", 0.5, 0, 0.1648], ["V", "8l", 0, 0.2472, 0.1685], ["Rh", "2d", 0.5, 0, 0.5]], "relaxed_in": "r²SCAN", "before_relaxation": {"source": "a guess, made by putting other elements into another crystal's structure, and relaxing or resizing it with learned potentials", "space_group": "Immm", "cell": {"a": 4.214, "b": 5.961, "c": 12.62}, "sites": [["V", "2a", 0, 0, 0], ["V", "4h", 0, 0.2564, 0.5], ["V", "4i", 0, 0, 0.3325], ["V", "4j", 0.5, 0, 0.166], ["V", "8l", 0, 0.2466, 0.1687], ["Rh", "2d", 0.5, 0, 0.5]]}}, "notes_on_the_results": {"notes": ["The relaxed crystal is itself among the listed phases, one built by analogy with a form of V₆Mo₅Rh.", "No lower state came from starting with parallel or opposed spins."]}, "run_times": {"relaxation_and_ground_state": ["The learned potential PET-OMat, first guess at the structure, which DFT may not use (12 atoms): 13 s on 4 vCPUs (AMD EPYC).", "r²SCAN single point, 21 runs (12 atoms): from 12 s (192 k-points, light settings) to 32 s (560 k-points) on 4 vCPUs (AMD EPYC), summing to 8.9 min.", "r²SCAN single point, 2 runs (12 atoms, 192 k-points, spin-polarised, light settings): 21 s each on 16 vCPUs (AMD EPYC).", "r²SCAN relaxation, 2 runs (12 atoms, 6 steps): 12 s (243 k-points) and 17 s (560 k-points) on 16 vCPUs (AMD EPYC).", "r²SCAN single point with band energies (12 atoms, 320 k-points, bands at 233 k-points): 15 s on 16 vCPUs (AMD EPYC).", "Together these used 60 vCPU-minutes."]}}